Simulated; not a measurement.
{"formula": "LaIr2", "space_group": "Fd-3m", "property": "relaxed structure and ground state", "method": {"name": "MS2", "program": "VASP 6.6.1", "in_general": "The crystal is relaxed with density functional theory in VASP, a plane-wave PAW code, using MS2, a meta-GGA functional, with spin. DFT starts from a learned potential's guess (PET-MAD or PET-OMat) where that lies near the starting structure, and from the starting structure too where the guess goes far. A few collinear magnetic orders are tried wherever a moment survives, and the relaxation keeps the starting symmetry unless such an order lowers it. All this is at 0 K, for perfectly ordered crystals, without zero-point energy, spin–orbit coupling, a Hubbard U or long-range dispersion forces. VASP gives the energies, forces and stresses, and our own optimiser moves the atoms and the cell, with the stress corrected for the finite cutoff. In our tests, runs on one structure settled in states up to 0.17 eV per atom apart, and volumes were up to 8% too small."}, "structure": {"origin_choice": 2, "cell": {"a": 7.632}, "sites": [["La", "8a", 0.125, 0.125, 0.125], ["Ir", "16d", 0.5, 0.5, 0.5]], "relaxed_in": "MS2", "starting_structure": "a measured one from the Crystallography Open Database", "before_relaxation": {"space_group": "Fd-3m", "origin_choice": 2, "cell": {"a": 7.686}, "sites": [["La", "8a", 0.125, 0.125, 0.125], ["Ir", "16d", 0.5, 0.5, 0.5]]}}, "values": {"volume_Å3_per_atom": 18.52, "density_g_per_cm3": 15.64, "formation_energy_eV_per_atom": -0.668, "band_gap_eV": 0.0, "magnetic_order": "none"}, "measured": ["Measured at an unlisted temperature: a = 7.686 Å (Compton and Matthias, Acta Crystallographica 12, 651, 1959; COD 2310884). The relaxed volume is 2.1% smaller."], "notes_on_the_results": {"notes": ["Relaxed LaIr₂: space group Fd-3m, 6 atoms in the primitive cell, 18.52 Å³ per atom, 15.64 g/cm³", "Neighbours: La has 12 Ir at 3.16 Å and 4 La at 3.30 Å. Ir has 6 Ir at 2.70 Å and 6 La at 3.16 Å [icosahedron].", "Formation energy: −0.668 eV per atom, from double hcp La (space group P6_3/mmc) and fcc Ir (space group Fm-3m).", "Magnetism: no moments. No lower state came from starting with parallel spins.", "Band gap (MS2): none, so it is a metal. The density of states at the Fermi level, averaged over about 0.1 eV, is 0.35 per eV per atom."]}, "run_times": {"this_calculation": ["VASP, MS2 single point, 4 runs (6 atoms): from 77 s (6×6×6 k-mesh, light settings) to 2.6 min (6×6×6 k-mesh, spin-polarised, light settings) on 4 vCPUs (AMD EPYC), summing to 7.3 min.", "The learned potential PET-OMat, finite-difference Hessian to precondition DFT's relaxation (6 atoms): 11 s on 4 vCPUs (AMD EPYC).", "VASP, MS2 relaxation (6 atoms, 6×6×6 k-mesh, 3 steps): 3.9 min on 4 vCPUs (AMD EPYC).", "VASP, MS2 single point with band energies (6 atoms, 432 k-points, bands at 45 k-points): 4.8 min on 4 vCPUs (AMD EPYC).", "Together these used 65 vCPU-minutes."]}}